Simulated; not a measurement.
{"formula": "C10H16Cl4CoN6O2", "space_group": "C2/c", "property": "electric field gradients and quadrupole couplings", "method": {"name": "r²SCAN+rVV10", "program": "dft", "known_error": "In our tests on 74 crystals, none a known magnet or with a U, 83 quadrupole couplings lay typically 10% from the measured ones, but small ones can be far off, and in four salts with nearly degenerate d orbitals Fe's Mössbauer splittings were mostly 1.6 to 3 times too large."}, "notes": ["The gradients are for atoms at rest. Vzz is the tensor's principal value of largest size. A coupling is the size of eQVzz/h, for the isotope's tabulated quadrupole moment Q (Stone, IAEA, INDC(NDS)-0833, 2021). A site's number counts its element's sites in the structure's order.", "The gradients are those of the magnetic state, whose order, uneven filling of the orbitals or slight distortion can give a site a gradient or an asymmetry that the structure's symmetry forbids. Where it makes a site's atoms differ, the largest is given. An NQR line leaves out the hyperfine field of that order, which would split it.", "Our tests had no ²H, and no ¹⁴N in a molecule. Where water or a CH₃, NH₃ or NH₄ group turns, a measured coupling is an average, and can be far smaller.", "The remaining notes are on the crystal's structure and ground state.", "Without a U, the gap in r²SCAN+rVV10 of a compound with moments on an open d shell can be several times too narrow.", "r²SCAN+rVV10 can choose the wrong magnetic order, or give one to a crystal that really has none."], "caution": "Some of these results are doubtful; see the notes after them.", "values": {"sites": {"Co": {"Vzz_1e21_V_per_m2": 2.6, "asymmetry": 0.39, "isotope": "59Co", "quadrupole_coupling_size_MHz": 26.4, "highest_NQR_line_MHz": 5.57}, "C1": {"Vzz_1e21_V_per_m2": 1.99, "asymmetry": 0.85}, "C2": {"Vzz_1e21_V_per_m2": 4.21, "asymmetry": 0.05}, "C3": {"Vzz_1e21_V_per_m2": -3.02, "asymmetry": 0.98}, "C4": {"Vzz_1e21_V_per_m2": -0.98, "asymmetry": 0.42}, "C5": {"Vzz_1e21_V_per_m2": -3.97, "asymmetry": 0.81}, "O": {"Vzz_1e21_V_per_m2": -13.7, "asymmetry": 0.51, "isotope": "17O", "quadrupole_coupling_size_MHz": 8.47, "highest_NQR_line_MHz": 2.43}, "N1": {"Vzz_1e21_V_per_m2": -6.35, "asymmetry": 0.49, "isotope": "14N", "quadrupole_coupling_size_MHz": 3.14, "highest_NQR_line_MHz": 2.74}, "N2": {"Vzz_1e21_V_per_m2": -6.26, "asymmetry": 0.11, "isotope": "14N", "quadrupole_coupling_size_MHz": 3.1, "highest_NQR_line_MHz": 2.41}, "N3": {"Vzz_1e21_V_per_m2": -6.3, "asymmetry": 0.47, "isotope": "14N", "quadrupole_coupling_size_MHz": 3.11, "highest_NQR_line_MHz": 2.7}, "H1": {"Vzz_1e21_V_per_m2": 2.69, "asymmetry": 0.09, "isotope": "2H", "quadrupole_coupling_size_MHz": 0.186, "highest_NQR_line_MHz": 0.143}, "H2": {"Vzz_1e21_V_per_m2": 2.71, "asymmetry": 0.2, "isotope": "2H", "quadrupole_coupling_size_MHz": 0.188, "highest_NQR_line_MHz": 0.15}, "H3": {"Vzz_1e21_V_per_m2": 2.69, "asymmetry": 0.08, "isotope": "2H", "quadrupole_coupling_size_MHz": 0.186, "highest_NQR_line_MHz": 0.143}, "H4": {"Vzz_1e21_V_per_m2": 2.97, "asymmetry": 0.11, "isotope": "2H", "quadrupole_coupling_size_MHz": 0.205, "highest_NQR_line_MHz": 0.159}, "H5": {"Vzz_1e21_V_per_m2": 2.78, "asymmetry": 0.12, "isotope": "2H", "quadrupole_coupling_size_MHz": 0.192, "highest_NQR_line_MHz": 0.15}, "H6": {"Vzz_1e21_V_per_m2": 3.16, "asymmetry": 0.18, "isotope": "2H", "quadrupole_coupling_size_MHz": 0.218, "highest_NQR_line_MHz": 0.173}, "H7": {"Vzz_1e21_V_per_m2": 3.15, "asymmetry": 0.18, "isotope": "2H", "quadrupole_coupling_size_MHz": 0.217, "highest_NQR_line_MHz": 0.173}, "H8": {"Vzz_1e21_V_per_m2": 2.64, "asymmetry": 0.09, "isotope": "2H", "quadrupole_coupling_size_MHz": 0.182, "highest_NQR_line_MHz": 0.141}, "Cl1": {"Vzz_1e21_V_per_m2": 7.65, "asymmetry": 0.36, "Vzz_axis": "towards a neighbouring Co", "isotope": "35Cl", "quadrupole_coupling_size_MHz": 15.1, "highest_NQR_line_MHz": 7.72}, "Cl2": {"Vzz_1e21_V_per_m2": 8.2, "asymmetry": 0.24, "Vzz_axis": "towards a neighbouring Co", "isotope": "35Cl", "quadrupole_coupling_size_MHz": 16.2, "highest_NQR_line_MHz": 8.18}}}, "structure": {"cell": {"a": 12.494, "b": 7.828, "c": 17.575, "beta": 108.93}, "sites": [["Co", "4e", 0, 0.0644, 0.25], ["C", "8f", 0.0642, 0.2594, 0.0507], ["C", "8f", 0.0918, 0.4656, 0.1584], ["C", "8f", 0.2191, 0.0779, 0.0447], ["C", "8f", 0.2133, 0.3564, 0.8804], ["C", "8f", 0.2422, 0.2662, 0.1552], ["O", "8f", 0.034, 0.3046, 0.4797], ["N", "8f", 0.1122, 0.1399, 0.014], ["N", "8f", 0.1352, 0.3252, 0.1219], ["N", "8f", 0.2551, 0.0344, 0.5027], ["H", "8f", 0.0203, 0.4201, 0.1754], ["H", "8f", 0.0605, 0.1031, 0.9575], ["H", "8f", 0.0663, 0.4302, 0.6152], ["H", "8f", 0.1278, 0.4007, 0.8527], ["H", "8f", 0.1596, 0.5082, 0.211], ["H", "8f", 0.1657, 0.4151, 0.4749], ["H", "8f", 0.2049, 0.0803, 0.4484], ["H", "8f", 0.2098, 0.1769, 0.7878], ["Cl", "8f", 0.0539, 0.0941, 0.6616], ["Cl", "8f", 0.1541, 0.2088, 0.3248]], "relaxed_in": "r²SCAN+rVV10", "starting_structure": "a measured one from the Crystallography Open Database"}, "ground_state": {"method": "r²SCAN+rVV10", "program": "dft", "energy_above_hull_meV_per_atom": 146, "magnetic_order": "ferromagnetic", "kind_of_order_is_decided_in_this_method": false}, "notes_on_the_results": {"notes": ["By Löwdin's projections, Cl1's p orbital along the axis of Vzz holds 1.79 electrons, and the two across it 1.93 each on average; Cl2's p orbital along the axis of Vzz holds 1.79 electrons, and the two across it 1.93 each on average. These counts move charge from anions to cations, so they compare only between sites with like neighbours, and to about 0.03 electron. In our tests an imbalance of under 0.2 electron followed the gradient poorly.", "Where the asymmetry is near 1, Vzz's sign and axis say little.", "The remaining notes are on the crystal's structure and ground state.", "The magnetic order is undecided, since the lowest states are too close to rank with confidence. The spins lie 7.4 Å or more apart and hardly couple, so they would be paramagnetic at all but the lowest temperatures.", "The gap depends on the order: in r²SCAN+rVV10 and on the same k-points, another state, with opposed spins and no net moment, has a gap that is 0.06 eV wider."]}, "run_times": {"this_property": ["r²SCAN+rVV10 single point with electric field gradients (78 atoms, 72 k-points, spin-polarised): 92 s on 16 vCPUs (AMD EPYC).", "r²SCAN+rVV10 single point (78 atoms, 72 k-points, spin-polarised): 71 s on 16 vCPUs (AMD EPYC).", "Together these used 43 vCPU-minutes."]}}